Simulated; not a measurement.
{"property": "binding of a point defect to a dislocation", "host": "Si", "host_structure": "diamond-cubic", "dislocation": "Frank partial of interstitial type", "burgers_vector": "1/3⟨111⟩, 3.14 Å long", "line": "⟨110⟩", "fault_plane": "{111}", "form": "5/7 ring, with every atom fourfold (rings as seen along the line)", "defect": "interstitial H", "series": ["Interstitials at the Frank partial of interstitial type in Si, by defect", "Interstitial H at the dislocations of Si, by dislocation", "Interstitial H at the Frank partial of interstitial type in diamond-cubic elements, by host"], "definition": "The defect's energy in the perfect crystal less that at its best place found at the core, each over the same cell without it, so that a positive value means attraction. The defect is defined by the atoms added and removed, and may take any shape. The main value has the Fermi level at the middle of each method's own gap, and on each side the charge that HSE06 makes stable there, among those found. The cores' own bands keep their filling.", "cell": "A periodic cell of 624 atoms, 15.4 Å long along the line, has two straight dislocations of opposite sign, joined by a ribbon of extrinsic stacking fault. Each lies 19 Å from the nearest other, and the cell was strained to cancel its mean stress, except along the line. One dislocation takes the defect.", "method": "Plane-wave PAW DFT in our DFT code, at 0 K, with no vibrations or spin–orbit coupling. Every run has a cutoff of 330 eV (the middle of its fade, and below the program's default for many elements) and Gaussian smearing of 0.01 eV. r²SCAN relaxed the structures, at its own lattice. The values in HSE06 and a dielectric-dependent r²SCAN hybrid (8.5% exact exchange, which is 1/ε∞ in r²SCAN) are single points on those. Each supercell's energy follows our DFT code's search for lower electronic states, magnetic ones included. The reference is a perfect supercell of 576 atoms with the same length along the line. Forces are under 0.02 eV/Å, at the k-point (¼, ¼, ¼). Charged cells have Kumagai and Oba's correction, with r²SCAN's static permittivity (a mean of 11.7), and the two cells are aligned by the potential at the atoms farthest from the cores. A charge counts only where our own test finds its carriers bound to the defect, and not spread through the cell or along a core. A carrier that only a hybrid's own relaxation would trap is missed.", "search": "At the core the learned potential PET-MAD made 96 relaxations, from unlike hollows and other places and from random leaps. At each charge of the main search another learned potential relaxed 76 starts. DFT relaxed 15 structures: the lowest of those, and at other charges its own lowest. The perfect crystal was searched likewise, with 10 in DFT.", "known_errors": "This kind of calculation missed its small check against measurements. In Si, r²SCAN binds neutral O 44% and neutral B 90% more strongly than measured, and neutral Au 53% more weakly, though measurements average over sites. A weaker check of sites, mostly against images of nitride alloys, passed with 9 of 10: in eight cases in GaN, AlN and diamond (four from one experiment) r²SCAN puts the solute on the observed side of the core, as its size alone would, and in GaN it picks the dislocation that gathers more Al, but not the one that gathers more Mg. Binding energies in other hosts, and the charge levels, are unchecked. In 15 repeats, a cell with 1.8 times the atoms changed r²SCAN's binding by 0.025 eV (3%) on average, and by up to 0.08 eV (20%) for a charged dopant in GaAs. In 5, a longer line changed it by 0.016 eV (1%) on average. In 29 random cases, two searches from different seeds, one twice as wide and neither with exchanges of atoms, gave main values within 0.05 eV in 25. For a vacancy and an interstitial in SiC they differed by 0.6 and 0.7 eV (19 and 66%). In 6 cases the energy at some charge differed by over 0.1 eV, so the other charges and the levels are less sure. On 67 bindings in 14 semiconductors, r²SCAN in VASP differed by 0.024 eV (2%) on average, and at most by 0.18 eV (43%), for Cu in InP. That leaves out five in which VASP ended in another spin state, and those in which it gave no value. In 58 tests of r²SCAN, PBEsol and RPBE on small cells, these settings gave forces within 0.5% of those at 600 eV with the default cores.", "charge": {"at_the_core": 0, "in_the_perfect_crystal": 1}, "binding_energy_eV": {"r²SCAN": 0.84, "HSE06": 0.71, "dielectric-dependent r²SCAN hybrid": 0.82}, "agreement": "All find attraction. They span 0.13 eV, or 16% of their mean size.", "by_charge": {"+1": {"r²SCAN at the core": "2 Si at 1.70–1.74 Å, 0.0 μB", "r²SCAN in the perfect crystal": "2 Si at 1.59 Å, 0.0 μB", "binding_eV": {"r²SCAN": 0.72, "HSE06": 0.68}}, "0": {"r²SCAN at the core": "2 Si at 1.72–1.74 Å, 1.0 μB", "r²SCAN in the perfect crystal": "2 Si at 1.62 Å, 1.0 μB", "binding_eV": {"r²SCAN": 1.06, "HSE06": 1.09}}, "−1": {"r²SCAN at the core": "1 Si at 1.55 Å, 0.0 μB, but not stable while the clean core is neutral, so the core itself may hold these carriers", "r²SCAN in the perfect crystal": "1 Si at 1.70 Å, 0.0 μB"}, "−2": {"r²SCAN at the core": "1 Si at 1.55 Å, 1.0 μB, but not stable while the clean core is neutral, so the core itself may hold these carriers", "r²SCAN in the perfect crystal": "not calculated"}, "−3": {"r²SCAN at the core": "1 Si at 1.55 Å, 0.0 μB, but not stable while the clean core is neutral, so the core itself may hold these carriers", "r²SCAN in the perfect crystal": "leaves electrons in a band"}}, "charge_levels": {"about": "Transitions between the charges that count, in eV above the perfect crystal's valence edge, so with no shallow, hydrogen-like ones. HSE06 has only the charges that r²SCAN makes stable, or nearly so, in or near its gap, at the core or in the crystal. The core's are given only within the window in which the clean core stays neutral, as judged by the clean array's bands and by opening a bond to trap two carriers.", "r²SCAN": {"crystal's_gap": 0.77, "in_the_perfect_crystal": {"+1/−1": 0.56}, "window": [0.16, 0.42], "at_the_core": {"+1/0": 0.27}, "binding_eV_with_the_Fermi_level_at_the_window's_ends": [0.72, 0.87]}, "HSE06": {"crystal's_gap": 1.15, "in_the_perfect_crystal": {"+1/−1": 0.81}, "window": [0.19, 0.8], "at_the_core": {"+1/0": 0.54}, "binding_eV_with_the_Fermi_level_at_the_window's_ends": [0.68, 0.94]}}, "by_place": {"about": "r²SCAN's binding at each unlike place that it relaxed, with the charge +1 there and in the perfect crystal.", "columns": ["x from the core's middle (Å)", "y", "the clean site's volume (% over the crystal's)", "nearest atoms", "binding (eV)"], "rows": [[-2.7, 1.1, 5.1, "2 Si at 1.70–1.74 Å", 0.72], [0.0, 0.5, -1.6, "2 Si at 1.66–1.68 Å", 0.58], [-2.3, -0.5, 3.4, "2 Si at 1.66–1.68 Å", 0.58], [-1.7, 3.0, 3.2, "2 Si at 1.66–1.68 Å", 0.51]]}, "structures_in_r²SCAN": {"about": "Of the main states. Atoms are given in Å from the guest, with z along the line, and at the core y normal to {111}. The crystal's nearest neighbours are 2.36 Å apart. An interstitial's clean site is the six nearest atoms of the clean cell. A Löwdin charge depends on its basis, and suits only a comparison of the two places.", "clean_core": {"period_ang": 3.85, "in_7.70_ang_of_line": {"rings_of_3_4_5_or_7_atoms": {"5": 4, "7": 6}, "atoms_without_their_four_usual_neighbours": {}}, "shortest_and_longest_bonds_ang": {"Si–Si": [2.26, 2.54]}, "least_and_greatest_bond_angle_deg": [86, 133]}, "at_the_core": {"ang_from_the_core's_middle": 2.9, "side": "away from the extra half-plane (stretched)", "clean_site's_Voronoi_volume_percent_over_the_crystal's": 5.5, "electron's_potential_energy_at_the_clean_site_over_the_far_atoms'_eV": -0.29, "nearest_atoms": "2 Si at 1.72–1.74 Å", "host_atoms_that_moved_over_0.3_bonds": 0, "Lowdin_charge_e": -0.08, "moment_added_to_the_cell_muB": 1.0, "guest's_Hirshfeld_moment_muB": 0.03, "atoms": ["H 0.00 0.00 0.00", "Si -0.30 -1.67 0.26", "Si -0.11 1.73 -0.17", "Si 0.78 -2.34 -1.68", "Si -1.32 2.14 1.81", "Si 2.79 -1.46 -0.75", "Si -1.34 2.18 -2.11", "Si -2.60 -2.09 0.06", "Si 0.79 -2.38 2.27", "Si 1.99 2.80 -0.31", "Si 3.30 -0.17 1.23", "Si -0.28 -1.23 -3.64", "Si -0.14 1.29 3.71", "Si 3.14 2.14 1.59", "Si -3.57 1.22 1.80", "Si -0.15 1.31 -3.97", "Si 3.32 -0.17 -2.59", "Si -0.26 -1.24 4.05"]}, "in_the_perfect_crystal": {"nearest_atoms": "2 Si at 1.59 Å", "host_atoms_that_moved_over_0.3_bonds": 0, "Lowdin_charge_e": -0.11, "moment_added_to_the_cell_muB": 0.0, "charge_correction_eV": 0.07, "atoms": ["H 0.00 0.00 0.00", "Si 0.00 -1.59 0.00", "Si 0.00 1.59 0.00", "Si -1.15 2.03 1.98", "Si 1.15 -2.03 1.98", "Si -2.29 -2.03 0.00", "Si 2.29 2.03 0.00", "Si -1.15 2.02 -1.99", "Si 1.15 -2.02 -1.99", "Si 0.01 1.18 3.85", "Si -0.01 -1.18 3.85", "Si -3.35 1.18 1.92", "Si -3.34 -1.18 1.94", "Si 3.35 -1.18 1.92", "Si 3.34 1.18 1.94", "Si -3.35 1.18 -1.92", "Si -3.34 -1.18 -1.94", "Si 3.35 -1.18 -1.92", "Si 3.34 1.18 -1.94", "Si -0.01 -1.18 -3.86", "Si 0.01 1.18 -3.86"]}}, "run_times": ["r²SCAN relaxation of the host alone in the dipole's cell, with a search for lower electronic states, in our DFT code (624 atoms): 403 s on 32 vCPUs (AMD EPYC).", "a search of a defect's sites and shapes, with the learned potential PET-MAD, 2 runs (576 to 624 atoms): 396 to 539 s each on 16 vCPUs (AMD EPYC).", "r²SCAN relaxation of the defect in the dipole's cell, with a search for lower electronic states, in our DFT code, 15 runs (625 atoms): 556 to 3,985 s each on 32 vCPUs (AMD EPYC).", "relaxations with a learned potential, and not DFT, 11 runs (577 to 625 atoms): 9 to 30 s each on one shared H100.", "HSE06 single point of the defect in the dipole's cell, with a search for lower electronic states, in our DFT code, 4 runs (625 atoms): 53 to 61 s each on one H200.", "HSE06 single point of the host alone in the dipole's cell, with a search for lower electronic states, in our DFT code (624 atoms): 51 s on one H200.", "HSE06 single point of the defect in the dipole's cell, with a search for lower electronic states, in our DFT code (625 atoms): 57 s on one H100.", "r²SCAN relaxation of carriers that the clean core traps, in the dipole's cell, with a search for lower electronic states, in our DFT code, 2 runs (624 atoms): 420 to 443 s each on 32 vCPUs (AMD EPYC).", "dielectric-dependent r²SCAN hybrid single point of the defect in the dipole's cell, with a search for lower electronic states, in our DFT code (625 atoms): 75 s on one H200.", "dielectric-dependent r²SCAN hybrid single point of the host alone in the dipole's cell, with a search for lower electronic states, in our DFT code (624 atoms): 70 s on one H100.", "r²SCAN relaxation of the host alone in the perfect supercell, with a search for lower electronic states, in our DFT code (576 atoms): 321 s on 32 vCPUs (AMD EPYC).", "r²SCAN relaxation of the defect in the perfect supercell, with a search for lower electronic states, in our DFT code, 9 runs (577 atoms): 432 to 1,337 s each on 32 vCPUs (AMD EPYC, Intel Xeon).", "r²SCAN relaxation of the defect in the perfect supercell, with a search for lower electronic states, in our DFT code (577 atoms): 61 s on one H100.", "HSE06 single point of the defect in the perfect supercell, with a search for lower electronic states, in our DFT code (577 atoms): 58 s on one H200.", "HSE06 single point of the host alone in the perfect supercell, with a search for lower electronic states, in our DFT code (576 atoms): 47 s on one H100.", "HSE06 single point of the defect in the perfect supercell, with a search for lower electronic states, in our DFT code, 2 runs (577 atoms): 48 to 57 s each on one H100.", "dielectric-dependent r²SCAN hybrid single point of the defect in the perfect supercell, with a search for lower electronic states, in our DFT code (577 atoms): 59 s on one H200.", "dielectric-dependent r²SCAN hybrid single point of the host alone in the perfect supercell, with a search for lower electronic states, in our DFT code (576 atoms): 56 s on one H200."]}